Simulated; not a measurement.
{"formula": "K2Hg(SeO3)2", "space_group": "R-3m", "property": "band gap", "method": {"name": "HSE06, without phonons or spin–orbit coupling, but for the values that name the coupling", "program": "dft", "known_error": "In our tests on 150 semiconductors to which it gave 1 to 4 eV, HSE06 missed the measured gap by 0.3 eV on average, and was up to about 1 eV too narrow in ionic ones."}, "notes": ["HSE06's band edges were sought on its k-mesh, at points where the ground state's bands lie at or near their edges, and where its own levels pointed to a narrower gap. So a place that symmetry doesn't fix is usually taken from those bands, and is only rough.", "The change that spin–orbit coupling makes to the gap is from HSE06 made self-consistent with it.", "Coordinates of k are in the reciprocal axes of the conventional cell."], "structure": {"cell": {"a": 5.727, "c": 19.205}, "sites": [["K", "6c", 0, 0, 0.1968], ["Hg", "3a", 0, 0, 0], ["Se", "6c", 0, 0, 0.3797], ["O", "18h", 0.155, 0.845, 0.5826]], "relaxed_in": "r²SCAN", "starting_structure": "a calculated one, made by putting other elements into a structure from the Materials Project or the Crystallography Open Database and relaxing it with the learned potential PET-OMat"}, "values": {"band_gap_eV": 3.66, "gap_type": "indirect", "valence_top_at": "near k = (0.38, 0.25, 0.4)", "conduction_bottom_at": "Γ", "least_direct_gap_eV": 3.79, "least_direct_gap_at": "Γ", "band_gap_with_spin_orbit_eV": 3.64, "least_direct_gap_with_spin_orbit_eV": 3.74}, "ground_state": {"method": "r²SCAN", "program": "dft", "energy_above_hull_meV_per_atom": 19, "band_gap_eV": 2.62, "band_gap_with_spin_orbit_eV": 2.59, "magnetic_order": "none"}, "run_times": {"this_property": ["HSE06 single point with band energies, 2 runs (11 atoms): 8 s (4×4×4 k-mesh, bands at 1 k-point) and 17 s (25 k-points, bands at 2 k-points) on 16 vCPUs.", "HSE06+SOC single point with band energies (11 atoms, 25 k-points, bands at 2 k-points): 39 s on 16 vCPUs (AMD EPYC).", "Together these used 17 vCPU-minutes."]}}